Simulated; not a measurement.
{"formula": "MnAlSi", "space_group": "I4mm", "property": "Seebeck coefficient against doping and temperature", "of": {"carriers": "electrons"}, "method": {"name": "Boltzmann equation at a constant relaxation time, on r²SCAN's bands with spin–orbit coupling", "program": "The DFT code and BoltzTraP2 26.3.1", "known_error": "In our tests on 18 doped crystals with gaps under 1 eV in r²SCAN, it missed 76 measured coefficients by 24 μV/K in the median, and nine in ten by under 100."}, "notes": ["BoltzTraP2 interpolated the bands from 326 k-points that symmetry leaves distinct, and misses further points near the edges by about 1 meV.", "In an intermetallic compound of a transition metal, HSE06 can make the gap far too wide.", "Each mass is that of one parabolic band with as many electrons and the same conductivity or Seebeck coefficient. Those are of the electrons alone, and count the undoped crystal's own among them.", "The values without an axis are for grains of all orientations side by side.", "While one sign of carrier conducts, the coefficient depends on how the relaxation time changes with energy, and not on its length. The second set of values has scattering in proportion to the density of states, which in doped crystals missed measurements by more, nearly always falling short, and sometimes had the wrong sign.", "Doping only moves the Fermi level in the static crystal's bands, which is crude at 10²¹ per cm³. Phonon drag and polarons are left out, and whether the crystal can be so doped or so heated isn't calculated.", "The remaining notes are on the crystal's structure and ground state.", "In an intermetallic compound, boride, carbide or silicide of a transition metal, the gap in r²SCAN can be too wide as well as too narrow."], "caution": "Some of these results are doubtful; see the notes after them.", "values": {"net_doping_per_cm3": [1e+18, 1e+19, 1e+20, 1e+21], "seebeck_coefficient_microvolt_per_K": {"300 K": [-697, -499, -306, -135], "600 K": [-757, -590, -392, -201], "900 K": [-171, -480, -434, -241]}, "seebeck_coefficient_with_scattering_by_density_of_states_microvolt_per_K": {"300 K": [-586, -390, -210, -94], "600 K": [-661, -525, -331, -158], "900 K": [85, -312, -383, -199]}, "seebeck_coefficient_by_axis_microvolt_per_K": {"a": {"300 K": [-694, -496, -304, -132], "600 K": [-732, -587, -390, -199], "900 K": [20, -388, -432, -241]}, "c": {"300 K": [-701, -503, -310, -138], "600 K": [-789, -593, -395, -203], "900 K": [-629, -610, -438, -242]}}, "conductivity_over_relaxation_time_1e18_per_ohm_m_s": {"300 K": [0.023, 0.23, 2.3, 21], "600 K": [0.021, 0.2, 2.0, 19], "900 K": [0.15, 0.24, 1.8, 17]}, "conductivity_over_relaxation_time_by_axis_1e18_per_ohm_m_s": {"a": {"300 K": [0.019, 0.19, 1.9, 17], "600 K": [0.017, 0.16, 1.6, 16], "900 K": [0.16, 0.21, 1.5, 14]}, "c": {"300 K": [0.03, 0.3, 3.0, 29], "600 K": [0.028, 0.27, 2.7, 27], "900 K": [0.13, 0.29, 2.5, 24]}}, "undoped_seebeck_coefficient_microvolt_per_K": {"600 K": -80, "900 K": -108}, "undoped_seebeck_coefficient_with_scattering_by_density_of_states_microvolt_per_K": {"600 K": 272, "900 K": 140}, "undoped_seebeck_coefficient_by_axis_microvolt_per_K": {"a": {"600 K": 190, "900 K": 84}, "c": {"600 K": -927, "900 K": -624}}, "undoped_conductivity_over_relaxation_time_1e18_per_ohm_m_s": {"600 K": 0.0052, "900 K": 0.14}, "undoped_conductivity_over_relaxation_time_by_axis_1e18_per_ohm_m_s": {"a": {"600 K": 0.0059, "900 K": 0.16}, "c": {"600 K": 0.0038, "900 K": 0.12}}, "undoped_carriers_of_each_sign_per_cm3": {"600 K": 1.3e+17, "900 K": 4.5e+18}, "fermi_level_above_the_conduction_band_bottom_eV": {"300 K": [-0.13, -0.07, -0.01, 0.07], "600 K": [-0.33, -0.22, -0.09, 0.04], "900 K": [-0.43, -0.37, -0.2, -0.01]}, "conductivity_mass_in_electron_masses": {"300 K": [1.2, 1.2, 1.2, 1.3], "600 K": [1.4, 1.4, 1.4, 1.5], "900 K": [1.6, 1.6, 1.6, 1.6]}, "seebeck_mass_in_electron_masses": {"300 K": [4.8, 4.9, 5.0, 5.3], "600 K": [4.9, 4.9, 4.9, 4.8], "900 K": [4.6, 4.6, 4.6, 4.5]}, "highest_power_factor_over_relaxation_time_1e10_W_per_m_K2_s": {"300 K": 38, "600 K": 78, "900 K": 100}, "doping_at_that_power_factor_per_cm3": {"300 K": 9e+20, "600 K": 1e+21, "900 K": 1e+21}, "seebeck_coefficient_at_that_power_factor_microvolt_per_K": {"300 K": -145, "600 K": -201, "900 K": -241}, "gap_of_these_bands_eV": 0.85}, "structure": {"cell": {"a": 2.998, "c": 7.925}, "sites": [["Mn", "2a", 0, 0, 0], ["Al", "2a", 0, 0, 0.3272], ["Si", "2a", 0, 0, 0.6419]], "relaxed_in": "r²SCAN", "starting_structure": "a calculated one from the Alexandria database"}, "ground_state": {"method": "r²SCAN", "program": "dft", "energy_above_hull_meV_per_atom": 30, "magnetic_order": "none"}, "notes_on_the_results": {"notes": ["The undoped crystal's own electrons and holes change the coefficient by 10 μV/K or more up to 10¹⁸ per cm³ at 600 K and up to 10¹⁹ at 900 K, and the second set's often at heavier doping and lower temperature too. Those values hang on the gap, and on giving electrons and holes the same relaxation time. HSE06 gives these bands a gap of 2.00 eV.", "The bands have a gap of 0.85 eV, against a gap of 0.87 eV without spin–orbit coupling.", "Within 0.3 eV of their bottom, the conduction bands have minima at a point near k = (0.25, 0, 0.99) (4 valleys, with one spin), at a point near k = (0.27, 0.27, 1) (4 valleys, 0.02 eV higher) and at a point near k = (0.25, 0, 0.99) (4 valleys, with one spin, 0.03 eV higher). Here k is in the reciprocal axes of the conventional cell. Valleys with a barrier of under 15 meV between them count as one. Where the coupling parts the spins, a valley that is named for a point may lie beside it.", "The undoped values hang on the gap, and the coefficient above all on the assumption that electrons and holes have the same relaxation time. At 600 and 900 K the two sets disagree even in its sign, so the bands alone don't settle it. At 300 K the gap is too wide for the sums to give them.", "The highest power factor is sought among the dopings of 10¹⁷ to 10²¹ per cm³ that give the coefficient the carriers' own sign, and leave the Fermi level within 0.5 eV of the gap. At 600 and 900 K it is still rising at one of those limits.", "The remaining notes are on the crystal's structure and ground state.", "The crystal lies 30 meV per atom above another structure of this formula, one from our own calculations in space group P4/nmm."]}, "run_times": {"this_property": ["r²SCAN+SOC single point with band energies, 3 runs (3 atoms, 512 k-points): from 10 s (bands at 108 k-points) to 17 s (bands at 195 k-points) on 4 vCPUs (AMD EPYC), summing to 38 s.", "BoltzTraP2, band interpolation and Boltzmann transport (3 atoms, 12 bands, 326 irreducible k-points): 17 s on 4 vCPUs (AMD EPYC).", "BoltzTraP2, band interpolation and search for valleys (3 atoms, 12 bands, 326 irreducible k-points): 8 s on 4 vCPUs (AMD EPYC).", "Together these used 4.2 vCPU-minutes."]}}